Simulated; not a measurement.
{"material": "amorphous Hf₅₉Zr₄₁ oxide", "family": "amorphous high-κ oxides", "design": {"base": "Zr", "second": "Hf", "second_percent": 59, "third": null, "third_percent": 0, "fourth": null, "fourth_percent": 0, "nitrogen": 0}, "nominal_atomic_percent": {"Hf": 19.67, "O": 66.67, "Zr": 13.67}, "method": "One cell of this glass, which learned potentials quenched from the melt and DFT then relaxed. One cell's values scatter about the glass's. Springs kept the hot anions from pairing. So fast a quench leaves more disorder than a real glass has, and the composition may really crystallise or unmix. VASP then calculated the cells in r²SCAN+rVV10 at one k-point, without spin. A cell counts as relaxed if no force is over 0.15 eV/Å. A learned potential proposes how the ions follow a strain or a field, and directions in which it slides are pinned. That can leave one cell's modulus a fifth too high. The moduli are Voigt's averages, an upper bound. Neighbours are counted within 1.32 times the cation's usual distance to its three nearest anions, and their means are over the cations. The mean bond length averages each kind of bond's median. The formation energy is from the elements' crystals and molecules, whose runs had their own cutoff and k-meshes, with no correction. The electrons' responses are plain r²SCAN's. The spectrum is of independent electrons on a finer mesh, with the empty bands raised by HSE06's shift. Tauc's line is fitted where α is 30,000 to 200,000 per cm, and no gap is given where it ends well below the cells' lowest transitions. The index is at 633 nm, from ε∞ in a finite field, with that spectrum's dispersion.", "check_against_measurements": {"summary": "Against measurements on dense films and bulk glasses of oxides and oxynitrides, this method's mean error, and its root-mean-square error in a change, were: density 1% low and 5% (45 cases); Young's modulus 18% low and 21% (29 cases); index 1% high and 3% (34 cases); dielectric constant κ 3% low and 37% (76 cases); Tauc gap 13% low and 23% (31 cases, and 1 with no value). Over amorphous materials of all sorts, they were 1% high and 2% for 50 bond lengths, and 1% high and 13% for 53 coordination numbers. No formation energy or thermal conductivity was compared.", "properties": {"density": {"bar": "met", "least_change_taken_as_resolved": "12%"}, "Young's modulus": {"bar": "missed, with an error in a change of 21% (23% among films), against a bar of 11% and 64% for predicting no change", "least_change_taken_as_resolved": "26%"}, "refractive index": {"bar": "missed, with an error in a change of 4.1% among films, against a bar of 3.5% and 19% for predicting no change", "least_change_taken_as_resolved": "7%"}, "dielectric constant κ": {"bar": "missed, with an error in a change of 37% (45% among films), against a bar of 15% and 90% for predicting no change", "least_change_taken_as_resolved": "57%"}, "Tauc gap": {"bar": "missed, with an error in a change of 23%, against a bar of 9% and 39% for predicting no change", "least_change_taken_as_resolved": "26%"}, "mean bond length": {"bar": "missed, with an error in a change of 2.7% among films, against a bar of 2% and 22% for predicting no change", "least_change_taken_as_resolved": "4%"}, "mean coordination number": {"bar": "missed, with an error in a change of 13% (15% among films), against a bar of 10% and 69% for predicting no change", "least_change_taken_as_resolved": "17%"}}}, "known_limit": "In the comparison with measurements, five of nine films with much La or Zr had a calculated κ of 1.6 to 1.8 times the measured one, though two of LaLuO₃ had a third too little. So a rise in κ that comes from adding either may not be real.", "atoms_in_the_cell": {"Hf": 20, "O": 68, "Zr": 14}, "density_g_per_cm3": 7.545, "youngs_modulus_gpa": 100.144, "mean_coordination": 6.294, "mean_bond_length_angstrom": 2.106, "formation_energy_ev_per_atom": -3.671, "static_dielectric_constant": 19.408, "refractive_index": 2.104, "tauc_gap_ev": 5.188, "bulk_modulus_gpa": 88.837, "shear_modulus_gpa": 38.161, "electronic_dielectric_constant": 4.288, "hse06_gap_between_levels_at_gamma_ev": 5.09, "failures": [], "structure_from_the_learned_potential": {"cubic_cell_side_angstrom": 10.974, "positions_angstrom": {"Hf": [[10.117, 4.346, 7.282], [10.297, 9.248, 4.995], [6.9, 7.277, 10.956], [7.422, 1.787, 1.381], [4.872, 4.45, 8.64], [7.604, 4.875, 2.038], [4.711, 7.439, 2.868], [4.583, 2.741, 2.382], [2.211, 8.742, 6.094], [8.011, 4.259, 9.623], [5.158, 9.949, 7.018], [7.227, 7.168, 4.891], [5.547, 1.31, 9.444], [3.575, 5.332, 5.803], [2.787, 10.237, 3.399], [6.508, 4.023, 5.133], [0.29, 4.115, 3.824], [2.951, 4.938, 0.864], [2.566, 2.284, 7.865], [10.564, 5.221, 0.666]], "O": [[4.734, 4.603, 1.743], [4.959, 3.735, 6.624], [1.571, 1.111, 9.137], [5.073, 8.19, 0.226], [10.076, 4.379, 5.383], [1.274, 5.018, 10.441], [8.499, 7.659, 6.578], [6.922, 5.619, 6.351], [10.386, 8.769, 9.53], [5.487, 8.638, 8.651], [6.072, 8.324, 6.21], [2.533, 1.945, 5.945], [8.935, 2.867, 8.123], [1.182, 10.054, 4.74], [3.13, 6.753, 1.78], [9.411, 0.457, 8.825], [4.702, 3.295, 4.347], [7.249, 0.564, 10.668], [9.89, 3.772, 10.281], [2.854, 4.336, 7.73], [2.942, 8.067, 4.104], [3.945, 1.018, 3.487], [2.273, 10.071, 10.72], [0.56, 3.044, 7.899], [6.785, 3.091, 2.893], [3.224, 9.352, 7.752], [9.289, 1.834, 1.587], [0.516, 1.777, 0.311], [3.731, 10.213, 5.434], [8.787, 5.613, 8.285], [1.135, 5.068, 2.114], [10.182, 10.291, 0.568], [7.573, 5.386, 3.974], [0.117, 7.471, 4.368], [9.629, 4.608, 2.381], [2.471, 6.828, 6.673], [8.858, 10.589, 5.952], [6.229, 0.169, 5.548], [6.868, 0.135, 2.5], [6.434, 3.094, 8.931], [7.286, 3.577, 0.434], [6.481, 6.59, 1.837], [1.884, 0.467, 1.997], [4.953, 6.189, 4.499], [3.74, 5.419, 10.042], [2.043, 7.692, 9.824], [7.479, 9.11, 0.621], [8.513, 5.856, 0.272], [5.249, 1.484, 0.902], [1.36, 9.033, 2.185], [4.286, 9.485, 2.257], [0.055, 7.146, 1.049], [9.619, 10.653, 3.523], [8.594, 8.442, 4.16], [8.017, 8.056, 9.242], [2.867, 2.914, 1.277], [4.394, 0.997, 7.593], [6.681, 0.105, 8.153], [0.358, 2.242, 3.552], [6.212, 8.591, 3.682], [7.521, 2.529, 5.824], [0.22, 8.706, 6.817], [4.59, 10.694, 10.274], [0.226, 5.983, 7.936], [4.717, 6.165, 7.605], [2.017, 4.881, 4.636], [3.863, 2.578, 9.546], [6.421, 5.734, 9.536]], "Zr": [[3.702, 8.877, 9.72], [5.712, 10.173, 0.998], [10.635, 1.981, 9.437], [7.517, 10.217, 4.164], [6.637, 7.091, 7.799], [8.756, 9.971, 10.154], [4.347, 1.514, 5.411], [0.697, 8.897, 0.191], [2.399, 1.193, 0.141], [1.344, 7.166, 2.893], [8.076, 1.054, 7.063], [9.862, 7.555, 7.999], [2.088, 5.966, 8.776], [10.79, 0.788, 2.284]]}}, "structure_relaxed_by_dft": {"cubic_cell_side_angstrom": 10.931, "positions_angstrom": {"Hf": [[10.066, 4.316, 7.237], [10.243, 9.171, 4.992], [6.858, 7.268, 10.867], [7.393, 1.806, 1.403], [4.86, 4.388, 8.605], [7.598, 4.891, 2.007], [4.684, 7.399, 2.76], [4.535, 2.796, 2.397], [2.224, 8.677, 6.074], [7.977, 4.227, 9.58], [5.151, 9.863, 7.054], [7.169, 7.134, 4.814], [5.531, 1.279, 9.448], [3.624, 5.222, 5.725], [2.79, 10.251, 3.447], [6.529, 3.983, 5.05], [0.294, 4.112, 3.784], [2.911, 4.981, 0.837], [2.538, 2.241, 7.848], [10.525, 5.221, 0.641]], "O": [[4.672, 4.71, 1.802], [5.003, 3.609, 6.604], [1.548, 1.069, 9.123], [5.028, 8.103, 0.346], [10.029, 4.342, 5.343], [1.257, 5.021, 10.369], [8.518, 7.599, 6.482], [6.913, 5.562, 6.276], [10.331, 8.785, 9.461], [5.474, 8.483, 8.697], [6.084, 8.29, 6.201], [2.551, 1.885, 5.931], [8.884, 2.868, 8.085], [1.174, 9.999, 4.759], [3.038, 6.822, 1.701], [9.363, 0.465, 8.735], [4.612, 3.402, 4.353], [7.244, 0.628, 10.651], [9.839, 3.737, 10.259], [2.87, 4.285, 7.665], [2.91, 8.064, 4.06], [4.017, 1.056, 3.521], [2.284, 10.028, 10.724], [0.563, 3.033, 7.89], [6.706, 3.123, 2.902], [3.248, 9.249, 7.761], [9.253, 1.866, 1.659], [0.526, 1.798, 0.34], [3.742, 10.162, 5.449], [8.727, 5.598, 8.242], [1.13, 5.089, 2.089], [10.092, 10.32, 0.514], [7.599, 5.362, 3.941], [0.087, 7.391, 4.365], [9.604, 4.594, 2.355], [2.494, 6.751, 6.606], [8.815, 10.498, 5.956], [6.223, 0.174, 5.619], [6.835, 0.169, 2.523], [6.417, 3.037, 8.9], [7.228, 3.58, 0.44], [6.515, 6.607, 1.831], [1.937, 0.534, 2.034], [4.967, 6.199, 4.442], [3.723, 5.421, 9.967], [1.99, 7.66, 9.761], [7.417, 9.101, 0.569], [8.48, 5.845, 0.239], [5.19, 1.479, 0.922], [1.222, 9.106, 2.204], [4.201, 9.473, 2.243], [0.02, 7.157, 1.017], [9.564, 10.61, 3.538], [8.537, 8.413, 4.089], [7.997, 8.007, 9.17], [2.863, 2.967, 1.256], [4.396, 0.959, 7.621], [6.683, 0.013, 8.2], [0.372, 2.231, 3.541], [6.144, 8.593, 3.631], [7.532, 2.479, 5.735], [0.254, 8.641, 6.798], [4.621, 10.594, 10.253], [0.223, 5.934, 7.876], [4.735, 6.063, 7.508], [2.025, 4.834, 4.598], [3.835, 2.556, 9.521], [6.381, 5.681, 9.492]], "Zr": [[3.684, 8.788, 9.753], [5.676, 10.148, 1.066], [10.589, 1.959, 9.416], [7.483, 10.181, 4.168], [6.642, 6.99, 7.739], [8.67, 9.952, 10.048], [4.403, 1.544, 5.457], [0.652, 8.9, 0.164], [2.408, 1.203, 0.164], [1.304, 7.214, 2.858], [8.018, 1.015, 7.035], [9.827, 7.515, 7.954], [2.095, 5.947, 8.666], [10.756, 0.766, 2.291]]}}, "run_times": ["melt and quench on the learned potential PET-MAD-S 1.6 (with VASP's single points, to correct its pressure), 5 runs (99 to 102 atoms): 4,245 to 8,058 s each on 4 vCPUs (AMD EPYC, Intel Xeon).", "r²SCAN+rVV10 relaxation in VASP, 6 runs (99 to 102 atoms): 340 to 834 s each on 16 vCPUs (AMD EPYC, Intel Xeon).", "r²SCAN response to a field in VASP, 4 runs (102 atoms): 1,096 to 2,165 s each on 16 vCPUs (AMD EPYC, Intel Xeon).", "r²SCAN+rVV10 force constants in VASP, 4 runs (102 atoms): 559 to 1,172 s each on 16 vCPUs (AMD EPYC, Intel Xeon).", "r²SCAN+rVV10 elastic constants in VASP, 6 runs (99 to 102 atoms): 813 to 1,940 s each on 16 vCPUs (AMD EPYC, Intel Xeon).", "HSE06 levels in VASP, 4 runs (102 atoms): 239 to 443 s each on 16 vCPUs (AMD EPYC).", "r²SCAN optical spectrum in VASP, 4 runs (102 atoms): 602 to 959 s each on 16 vCPUs (AMD EPYC, Intel Xeon).", "melt and quench on the learned potential PET-MAD-S 1.6 (102 atoms): 8,757 s on 4 vCPUs (AMD EPYC)."]}